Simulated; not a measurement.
{"title": "Dissociative adsorption, on bare β-Ga₂O₃(010): Hf(NMe₂)₄ dissociates at its bond to NMe₂", "sort": "dissociative adsorption", "process": "Steps of this sort occur in chemical vapour and atomic layer deposition. These molecules and this surface are one of many combinations that were calculated for comparison, and need not be a working process.", "equation": "Hf(NMe₂)₄ → Hf(NMe₂)₃* + NMe₂*", "notation": "A star marks what is bound to the surface. NMe₂ is dimethylamido.", "surface": "bare β-Ga₂O₃(010)", "molecules": ["Hf(NMe₂)₄, tetrakis(dimethylamido)hafnium (TDMAH)"], "series": [{"series": "on several surfaces: Hf(NMe₂)₄ dissociates at its bond to NMe₂", "what_changes": "the surface", "here": "bare β-Ga₂O₃(010)"}, {"series": "on bare β-Ga₂O₃(010): M(NMe₂)₄ dissociates at its bond to NMe₂", "what_changes": "the central atom M", "here": "Hf"}, {"series": "on bare β-Ga₂O₃(010): HfL₄ dissociates at its bond to L", "what_changes": "the ligand L", "here": "NMe₂"}], "method": {"slab": "The slab was cut from the bulk crystal, with 6 planes, of which the lowest 2 are held. Its back is bare and relaxed. The cell has r²SCAN+rVV10's own lattice constants. For this record DFT relaxed all but the 40 held atoms of the slab's 120 (Ga₄₈O₇₂), in a periodic cell of 11.59 by 12.21 Å at 104° (1.37 nm²) that is 27.5 Å high.", "dft": "Plane-wave PAW DFT in our DFT code, with a cutoff of 540 eV (around which the plane waves fade out), the Γ point alone, Gaussian smearing of 0.01 eV and a dipole correction. Each gas is one molecule in a box, at the same cutoff. Structures were converged on r²SCAN+rVV10's own forces, to 0.03 eV/Å unless a doubt says otherwise, by our optimiser, in which a learned potential only chooses the next point. Each energy is then a single point with a search for lower electronic states, magnetic ones included. The values in HSE06-D3(BJ), rev-vdW-DF2, RPBE and ωB97M-V are such single points on r²SCAN+rVV10's structures, and not those methods' own minima or saddles. RPBE has no dispersion term, so can put a state that dispersion binds, as it does a large adsorbed molecule, far too high.", "search": "Paths were searched with the potential PET-MAD (PET-MAD-S 1.6, learned from r²SCAN without spin), with D3(BJ) added. From 16 choices of reacting atoms it relaxed 224 poses with the bonds half made, tried to climb from 33 of them to saddles, and drove the bonds from 20 other starts, and found 14 paths, repeats included. The choices were of these sorts: with the molecule's Hf brought to an O atom bonded to two Ga, and its N to a Ga atom bonded to three O, across the bond between those; with the molecule's Hf brought to an O atom bonded to two Ga, and its N to a Ga atom bonded to three O; with the molecule's Hf brought to an O atom bonded to three Ga, and its N to a Ga atom bonded to three O, across the bond between those; with the molecule's Hf brought to an O atom bonded to two Ga, and its N to a Ga atom bonded to four O; with the molecule's Hf brought to an O atom bonded to two Ga, and its N to a Ga atom bonded to four O, across the bond between those; with the molecule's Hf brought to an O atom bonded to three Ga, and its N to a Ga atom bonded to four O, across the bond between those. A second learned potential made 185 further searches for saddles and relaxed 200 poses of the adsorbed gas. The path that is given began as the second potential's proposal. 4 of the lowest paths were then tried in DFT. The record gives one that runs downhill from the gas if there is one, and otherwise the lowest, preferring those without side reactions. Each saddle has a negative curvature in DFT, and was followed down on both sides. A lower path, or another reaction altogether, may exist. Any barrier between the gas and the path's start wasn't searched for in DFT.", "warnings": "The optimiser's points go through the program's interface for dynamics, which can warn of a trajectory's energy whenever the search jumps to an unrelated structure. A real change of electronic state at a given structure shows against its single point, and is then listed as a doubt."}, "known_errors": ["This sort of step missed our check against measurements. Against 2 measured activation energies of water's and methanol's sticking on Si(001), with zero-point terms added, r²SCAN+rVV10 was off by 0.45 eV on average (123% of their mean size), and too low in each. On the same structures the error was 0.27 eV (74%) in HSE06-D3(BJ), 0.33 eV (92%) in rev-vdW-DF2, 0.15 eV (40%) in RPBE. An apparent activation energy of sticking is only a rough measure of the saddle's energy from the gas. No precursor was checked.", "In 97 random steps of this kind, searched with one potential, a second search with twice the tries found a path more than 0.1 eV lower, or one with no barrier, in 16, where barriers averaged 0.9 eV. Three slower ones hadn't ended, and neither search can find a mechanism that wasn't among its routes.", "On our structures, mostly of non-metals, VASP's single points repeated 133 of r²SCAN+rVV10's barriers to 0.008 eV on average (1% of their mean size), and 159 reaction energies to 0.012 eV (1%). A finer k-mesh moved such values by under 0.01 eV on average (under 1%), and by 0.17 eV at most.", "Energies are electronic ones, extrapolated to no smearing, with no zero-point, thermal or entropy terms and no spin–orbit coupling. They hold for this slab and coverage, and the slab's size wasn't varied for this case."], "doubts": ["Some of these results are doubtful; see the notes after them."], "reacting_bonds": {"site_and_mechanism": "with the molecule's Hf brought to an O atom bonded to three Ga, and its N to a Ga atom bonded to three O, across the bond between those", "bonds_to_form": ["Hf121–O116", "N123–Ga104"], "bonds_to_break": ["Hf121–N123"], "bonds_free_to_break_or_stay": ["O116–Ga104"]}, "outcome": "One saddle was found on the path.", "values": [{"quantity": "barrier", "definition": "The energy of the saddle less that of the path's start.", "eV": null}, {"quantity": "saddle's energy from the gas", "definition": "The energy of the saddle less that of the reactants apart. It's negative where the saddle lies below the gas's level.", "eV": null}, {"quantity": "reverse barrier", "definition": "The energy of the saddle less that of the path's end.", "eV": null}, {"quantity": "adsorption energy", "definition": "The energy of the path's start less that of the reactants apart. It's negative where the gas binds. The value includes a change of the surface's own, in which Ga85–O115 parted. Only places near the reacting sites were searched.", "eV": {"r²SCAN+rVV10": -5.11, "HSE06-D3(BJ)": -5.07, "rev-vdW-DF2": -4.32, "RPBE": -1.26}, "agreement": "The slab's 3 methods with dispersion agree on the sign, and span 0.79 eV, or 15% of r²SCAN+rVV10's value. RPBE, without dispersion, has the same sign as r²SCAN+rVV10."}, {"quantity": "reaction energy", "definition": "The energy of the path's end less that of the reactants apart. It's negative where the step releases energy. The product is the minimum in which this path ends, and may not be the lowest.", "eV": {"r²SCAN+rVV10": -6.59, "HSE06-D3(BJ)": -6.62, "rev-vdW-DF2": -5.81, "RPBE": -3.04}, "agreement": "The slab's 3 methods with dispersion agree on the sign, and span 0.81 eV, or 12% of r²SCAN+rVV10's value. RPBE, without dispersion, has the same sign as r²SCAN+rVV10."}, {"quantity": "reaction energy to the lowest product found", "definition": "The same equation's energy, to the lowest product of a separate search over sites and conformers, which a learned potential proposed and DFT relaxed. No path to that product was calculated. This case's series take this value. Its route or site, before it relaxed: with the molecule's Hf brought to an O atom bonded to two Ga, and its N to a Ga atom bonded to three O, across the bond between those. In it Ga104 is bonded to O116, O111, O98 and N123; O111 is bonded to Ga104 and Hf121; Hf121 is bonded to O111, N141, O115, N150 and N132; N123 is bonded to C124, C122, Ga104 and Ga102.", "eV": {"r²SCAN+rVV10": -6.78, "HSE06-D3(BJ)": -6.81, "rev-vdW-DF2": -5.97, "RPBE": -3.17}, "agreement": "The slab's 3 methods with dispersion agree on the sign, and span 0.84 eV, or 12% of r²SCAN+rVV10's value. RPBE, without dispersion, has the same sign as r²SCAN+rVV10."}], "notes": ["In the potential, 2 of the 14 paths that were found reached the product with no saddle.", "The first search's path had its top at -4.81 eV from the reactants apart in r²SCAN+rVV10, and a saddle at which none of the step's bonds was clearly changing. So the search was repeated from another seed. That gave a path whose saddles and end reach -5.55 eV, and whose last energy, with any further reactions, is -6.78 eV. It was less sound or not clearly better, so this record gives the first. The first's last energy is -6.59 eV.", "No rate is given, since the barrier or the vibrations that were calculated don't support one."], "states": {"about": "All of these are r²SCAN+rVV10's, unless a key names another method. An atom's number is its place in the cell, and a bonded neighbour is any atom within about 1.3 times the sum of the covalent radii, which at a saddle can be a mere contact. Energies count from the surface before the step, with any arriving gas far away. An imaginary wavenumber is from DFT's curvature along a direction that the optimiser's model gave, so its size is a lower limit. A slab's gap and edges are those of the whole thin slab at its k-points, surface states and underside included, so they aren't the material's own. Where a molecule has no bound empty level, its LUMO is a state of its box. The dipole is the whole cell's, and is positive where its positive end is on top.", "in_order": [{"state": "the surface before the step", "is": "a minimum", "lengths_Å": {"O116–Ga104": 1.79}, "bonded_neighbours_Å": {"Ga104": "O111 1.73, O116 1.79, O98 1.83", "O116": "Ga104 1.79, Ga108 1.88, Ga86 2.13"}, "bader_charges_e": {"Ga104": 1.85, "O116": -1.25}, "gap_eV": {"r²SCAN+rVV10": 1.92, "HSE06-D3(BJ)": 3.11}, "band_edges_from_the_vacuum_eV": {"r²SCAN+rVV10": {"highest_filled": -6.41, "lowest_empty": -4.48}, "HSE06-D3(BJ)": {"highest_filled": -7.19, "lowest_empty": -4.08}}, "dipole_e_Å": 0.0}, {"state": "the arriving gas", "is": "a molecule of HfC₈H₂₄N₄", "lengths_Å": {"Hf121–N123": 2.03}, "bonded_neighbours_Å": {"Hf121": "N123 2.03, N141 2.03, N150 2.04, N132 2.04", "N123": "C124 1.44, C122 1.45, Hf121 2.03"}, "bader_charges_e": {"Hf121": 2.4, "N123": -1.27}, "homo_lumo_gap_eV": {"r²SCAN+rVV10": 4.44, "HSE06-D3(BJ)": 4.79}}, {"state": "the path's start", "is": "a minimum", "energy_eV": -5.11, "lengths_Å": {"Hf121–O116": 2.11, "N123–Ga104": 1.98, "Hf121–N123": 2.37, "O116–Ga104": 1.88}, "bonded_neighbours_Å": {"Ga104": "O111 1.78, O98 1.86, O116 1.88, N123 1.98", "O116": "Ga104 1.88, Ga86 1.99, Ga108 2.30, Hf121 2.11", "Hf121": "N132 2.05, N150 2.31, N141 2.34, N123 2.37, O112 2.09, O116 2.11, C133 2.87", "N123": "C124 1.48, C122 1.49, Ga104 1.98, Hf121 2.37"}, "bader_charges_e": {"Ga104": 1.87, "O116": -1.35, "Hf121": 2.59, "N123": -1.25, "sum over the atoms from the gas": 0.42}, "gap_eV": {"r²SCAN+rVV10": 1.72, "HSE06-D3(BJ)": 2.67}, "dipole_e_Å": 0.84, "other_bonds_since_the_reactants": "O89–Ga103, Ga102–N150, Ga108–N141 and O112–Hf121 formed, and Ga85–O115 and Ga108–O116 parted"}, {"state": "the saddle", "is": "a saddle", "energy_eV": -4.81, "lengths_Å": {"Hf121–O116": 2.0, "N123–Ga104": 1.88, "Hf121–N123": 4.07, "O116–Ga104": 1.92}, "angles_deg": {"N123–Hf121–O116": 51, "Ga104–O116–Hf121": 132, "Hf121–N123–Ga104": 62, "O116–Ga104–N123": 115}, "imaginary_wavenumber_per_cm": 55, "bonded_neighbours_Å": {"Ga104": "O111 1.80, O98 1.89, O116 1.92, N123 1.88", "O116": "Ga104 1.92, Ga86 2.05, Hf121 2.00", "Hf121": "O112 1.94, O116 2.00, N132 2.05, N150 2.25, N141 2.27, C133 2.87", "N123": "C124 1.45, C122 1.46, Ga104 1.88"}, "bader_charges_e": {"Ga104": 1.88, "O116": -1.33, "Hf121": 2.56, "N123": -1.27, "sum over the atoms from the gas": 0.33}, "gap_eV": {"r²SCAN+rVV10": 1.19, "HSE06-D3(BJ)": 2.18}, "dipole_e_Å": 0.81, "other_bonds_since_the_reactants": "O89–Ga103, Ga102–N150, Ga108–N141 and O112–Hf121 formed, and Ga86–O112 and Ga108–O116 parted"}, {"state": "the path's end", "is": "a minimum", "energy_eV": -6.59, "lengths_Å": {"Hf121–O116": 1.89, "N123–Ga104": 2.01, "Hf121–N123": 4.96, "O116–Ga104": 1.81}, "bonded_neighbours_Å": {"Ga104": "O111 1.79, O116 1.81, O98 1.91, N123 2.01", "O116": "Ga104 1.81, Hf121 1.89", "Hf121": "O116 1.89, O112 2.06, N132 2.02, N150 2.25, N141 2.29", "N123": "C124 1.48, C122 1.48, Ga101 1.96, Ga104 2.01"}, "bader_charges_e": {"Ga104": 1.89, "O116": -1.27, "Hf121": 2.55, "N123": -1.24, "sum over the atoms from the gas": 0.43}, "gap_eV": {"r²SCAN+rVV10": 1.98, "HSE06-D3(BJ)": 3.01}, "dipole_e_Å": 0.9, "other_bonds_since_the_reactants": "Ga84–O110, O89–Ga103, Ga101–N123, Ga102–N150, Ga108–N141 and O112–Hf121 formed, and Ga85–O115, Ga86–O116 and Ga108–O116 parted"}]}, "structures": {"about": "Positions in Å of the reacting groups and the atoms that hold them, with the vacuum along +z. The slab is periodic in its plane, so two bonded atoms may be printed a cell apart. The minima and saddles are r²SCAN+rVV10's.", "the path's start": "Ga86 7.14 10.01 12.26; O98 4.39 11.85 12.20; Ga101 1.45 13.31 13.31; Ga102 7.34 13.15 13.73; Ga104 4.15 10.87 13.76; Ga108 5.79 7.54 13.57; O111 2.57 10.04 13.74; O112 8.23 9.88 13.97; O116 5.71 9.84 13.63; Hf121 6.77 10.19 15.43; C122 3.92 10.30 16.45; N123 4.67 11.28 15.63; C124 4.23 12.59 16.13; H125 4.01 10.56 17.50; H126 2.86 10.28 16.17; H127 4.30 9.29 16.31; H128 3.13 12.63 16.14; H129 4.57 13.40 15.50; H130 4.57 12.73 17.17; C131 6.53 9.59 18.66; N132 7.18 9.93 17.42; C133 8.62 9.76 17.57; H134 6.84 10.27 19.47; H135 5.45 9.65 18.57; H136 6.78 8.57 18.99; H137 9.16 9.86 16.62; H138 8.87 8.76 17.96; H139 9.06 10.50 18.26; C140 5.08 7.24 16.18; N141 6.19 7.92 15.45; C142 7.42 7.25 15.93; H143 4.10 7.49 15.75; H144 5.10 7.51 17.24; H145 5.19 6.16 16.08; H146 8.31 7.72 15.51; H147 7.46 7.31 17.02; H148 7.43 6.21 15.61; C149 7.27 13.25 16.51; N150 7.73 12.29 15.48; C151 9.21 12.28 15.66; H152 6.27 13.60 16.32; H153 7.30 12.77 17.50; H154 7.93 14.12 16.53; H155 9.44 12.10 16.71; H156 9.70 11.50 15.08; H157 9.64 13.23 15.35", "the saddle": "Ga86 7.12 10.04 12.24; O98 4.38 11.88 12.26; Ga101 1.49 13.36 13.37; Ga102 7.30 13.09 13.76; Ga104 4.12 10.96 13.90; Ga108 5.79 7.35 13.58; O111 2.98 9.63 13.54; O112 8.60 9.72 13.95; O116 5.89 10.22 13.87; Hf121 7.24 9.91 15.32; C122 2.51 10.91 16.21; N123 3.57 11.66 15.55; C124 3.62 13.00 16.11; H125 2.73 10.77 17.28; H126 1.55 11.45 16.16; H127 2.35 9.94 15.74; H128 2.63 13.49 16.07; H129 4.31 13.64 15.58; H130 3.90 12.96 17.18; C131 6.92 9.83 18.57; N132 7.62 9.71 17.32; C133 8.97 9.19 17.49; H134 7.45 10.49 19.28; H135 5.92 10.25 18.41; H136 6.80 8.86 19.07; H137 9.49 9.10 16.52; H138 8.97 8.19 17.94; H139 9.60 9.85 18.11; C140 4.72 8.12 16.01; N141 6.06 7.97 15.40; C142 6.80 6.93 16.15; H143 4.09 8.76 15.40; H144 4.81 8.53 17.02; H145 4.22 7.14 16.08; H146 7.81 6.81 15.75; H147 6.85 7.22 17.21; H148 6.31 5.96 16.05; C149 6.74 12.67 16.55; N150 7.58 12.13 15.46; C151 9.00 12.34 15.84; H152 5.74 12.25 16.48; H153 7.17 12.39 17.51; H154 6.66 13.76 16.50; H155 9.22 11.80 16.76; H156 9.67 12.01 15.05; H157 9.21 13.40 15.99", "the path's end": "Ga86 7.29 9.97 12.08; O98 4.26 11.86 12.35; Ga101 1.54 13.27 13.59; Ga102 7.27 13.08 13.72; Ga104 3.65 11.14 14.01; Ga108 5.71 7.26 13.50; O111 2.61 9.73 13.63; O112 8.11 9.84 13.84; O116 5.13 10.86 15.02; Hf121 6.83 10.14 15.43; C122 1.44 11.42 15.82; N123 2.37 12.29 15.06; C124 3.05 13.21 16.00; H125 1.99 10.84 16.57; H126 0.71 12.04 16.34; H127 0.93 10.72 15.17; H128 2.32 13.84 16.51; H129 3.74 13.84 15.45; H130 3.59 12.62 16.75; C131 6.53 10.05 18.60; N132 7.29 9.89 17.38; C133 8.63 9.38 17.62; H134 7.03 10.73 19.30; H135 5.54 10.46 18.38; H136 6.38 9.09 19.12; H137 9.19 9.27 16.68; H138 8.62 8.39 18.10; H139 9.21 10.06 18.26; C140 4.58 7.97 15.89; N141 5.92 8.05 15.26; C142 6.83 7.13 16.00; H143 3.84 8.54 15.32; H144 4.62 8.38 16.91; H145 4.24 6.93 15.95; H146 7.85 7.22 15.63; H147 6.80 7.39 17.06; H148 6.53 6.09 15.85; C149 6.85 13.09 16.47; N150 7.57 12.27 15.48; C151 9.01 12.33 15.82; H152 5.79 13.08 16.25; H153 7.01 12.69 17.48; H154 7.21 14.13 16.46; H155 9.16 11.93 16.83; H156 9.61 11.75 15.12; H157 9.39 13.36 15.76"}, "notes_on_the_results": {"doubts": ["Off the path, the search met a minimum at -5.63 eV in r²SCAN+rVV10, in which bonds have already changed (Ga104–N132, O111–Hf121 and O115–Hf121 formed, and Hf121–N132 parted). So there may be an easier way, and no value counts from it.", "Another proposed path, which might be lower, came to nothing in DFT. The path has a hump, at which no saddle was found.", "At the saddle none of the step's own bonds is clearly forming or breaking: each is either well beyond a bond's length or little changed by the unstable mode, in which H127 moves most. So it's either a very loose saddle or that of another motion on the way, such as a group's turning. Values that rest on it are this path's, and a better path may lie lower."]}, "run_times": ["search for the step's paths with the learned potential PET-MAD and D3(BJ), 2 runs (157 atoms): 7,365 to 11,351 s each on 16 vCPUs (AMD EPYC).", "first guesses at the step's saddles with the learned potential PET-MAD and D3(BJ), 2 runs (157 atoms): 588 to 1,011 s each on 16 vCPUs (AMD EPYC).", "searches for saddles and their ends with a learned potential, and not DFT, 6 runs (157 atoms): 32 to 391 s each on one shared H100.", "turning groups about their bonds, with no energies, 2 runs: 2 to 3 s each on 4 vCPUs (AMD EPYC, Intel Xeon).", "relaxations with a learned potential, and not DFT, 3 runs (157 atoms): 59 to 89 s each on one shared H100.", "checks of the proposed structures with the learned potential PET-MAD and D3(BJ), 3 runs (157 atoms): 30 to 1,764 s each on 8 vCPUs (AMD EPYC, Intel Xeon).", "r²SCAN+rVV10 relaxation in our DFT code, with the learned potential PET-MAD choosing the steps, 20 runs (120 to 157 atoms): 61 to 231 s each on 16 vCPUs (AMD EPYC, Intel Xeon, Intel Xeon 6975P-C).", "r²SCAN+rVV10 single point in our DFT code, with a search for lower electronic states, 26 runs (120 to 157 atoms): 91 to 397 s each on 16 vCPUs (AMD EPYC, AMD EPYC 9R45, Intel Xeon).", "r²SCAN+rVV10 relaxation of a molecule in our DFT code, with the learned potential PET-MAD choosing the steps (37 atoms): 97 s on 16 vCPUs (AMD EPYC).", "r²SCAN+rVV10 single point of a molecule in our DFT code, with a search for lower electronic states (37 atoms): 53 s on 16 vCPUs (AMD EPYC).", "r²SCAN+rVV10 search for saddles and their ends in our DFT code, with the learned potential PET-MAD choosing the steps, 2 runs (157 atoms): 9,985 to 13,366 s each on 16 vCPUs (Intel Xeon).", "search for the lowest product with the learned potential PET-MAD and D3(BJ) (157 atoms): 693 s on 16 vCPUs (AMD EPYC).", "rev-vdW-DF2 single point in our DFT code, with a search for lower electronic states, 4 runs (120 to 157 atoms): 57 to 137 s each on 16 vCPUs (AMD EPYC, Intel Xeon).", "RPBE single point in our DFT code, with a search for lower electronic states, 4 runs (120 to 157 atoms): 38 to 116 s each on 16 vCPUs (AMD EPYC, Intel Xeon).", "HSE06-D3(BJ) single point in our DFT code, with a search for lower electronic states, 2 runs (157 atoms): 297 to 726 s each on 16 vCPUs (AMD EPYC, Intel Xeon).", "ωB97M-V single point in our DFT code, with a search for lower electronic states, 2 runs (157 atoms): 895 to 2,208 s each on 16 vCPUs (AMD EPYC, Intel Xeon).", "rev-vdW-DF2 single point of a molecule in our DFT code, with a search for lower electronic states (37 atoms): 39 s on 16 vCPUs (AMD EPYC).", "RPBE single point of a molecule in our DFT code, with a search for lower electronic states (37 atoms): 22 s on 16 vCPUs (AMD EPYC).", "HSE06-D3(BJ) single point of a molecule in our DFT code, with a search for lower electronic states (37 atoms): 14 s on one H200.", "HSE06-D3(BJ) single point in our DFT code, with a search for lower electronic states (120 atoms): 12 s on one H200.", "rev-vdW-DF2 single points on 3 structures in our DFT code, with a search for lower electronic states, 2 runs (157 atoms): 178 to 239 s each on 16 vCPUs (AMD EPYC).", "RPBE single points on 3 structures in our DFT code, with a search for lower electronic states, 2 runs (157 atoms): 185 to 280 s each on 16 vCPUs (Intel Xeon).", "HSE06-D3(BJ) single points on 3 structures in our DFT code, with a search for lower electronic states (157 atoms): 1,998 s on 16 vCPUs (AMD EPYC 9755).", "r²SCAN+rVV10 force constants by finite differences in our DFT code, 10 runs (37 to 157 atoms): 353 to 4,267 s each on 16 vCPUs (AMD EPYC, AMD EPYC 9R45, Intel Xeon).", "ωB97M-V single point of a molecule in our DFT code, with a search for lower electronic states (37 atoms): 29 s on one H200.", "HSE06-D3(BJ) single point in our DFT code, with a search for lower electronic states (120 atoms): 13 s on one H100.", "ωB97M-V single point in our DFT code, with a search for lower electronic states (120 atoms): 40 s on one H100.", "HSE06-D3(BJ) single points on 3 structures in our DFT code, with a search for lower electronic states (157 atoms): 50 s on one H100.", "ωB97M-V single points on 3 structures in our DFT code, with a search for lower electronic states (157 atoms): 139 s on one H100."]}